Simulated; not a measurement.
{"fragment": "CNH", "formula": "CHN", "face": "tetragonal MoSi₂(110)", "about": "Part of a network of reactions for the thermal atomic layer deposition of MoSi2 on itself. The slab was cut from the crystal at rev-vdW-DF2's lattice (a = 3.215, c = 7.867 Å), and is 6.8 Å thick, with its lowest 50% of atoms held and Mo and Si outermost. In rev-vdW-DF2 its surface energy is 8% above that of the lowest face that was tried, (112), at chemical potentials midway between those of the film's equilibria with its two neighbouring solids. In rev-vdW-DF2's tests of this slab with Cl, CO and an adatom, a finer k-mesh than the energies' moved an energy of adsorption by up to 0.005 eV (0.2%), a wider cell (where the site was the same) by 0.007 eV (0.3%), and more held layers by 0.04 eV (2.1%), where the percentages are of those energies' mean size. The film is taken to be this form of the crystal, though it may grow in another, or be amorphous.", "method": "Plane-wave PAW DFT. rev-vdW-DF2 made the structures and vibrations, from starts that learned potentials proposed, and r²SCAN+rVV10, optB88-vdW and RPBE are single points on those structures. optB88-vdW is close kin to rev-vdW-DF2, so their agreement shows little, and RPBE has no dispersion, so it binds large fragments too weakly. A star marks what is adsorbed. Each fragment is alone in its cell on a clean face, where a film that grows is crowded and rough. Energies are electronic, with no zero-point energy unless they say so. The slab is Mo28Si56, with its lowest 42 atoms held, in a cell of 1.25 nm² by 25 Å, with a dipole correction. Its k-mesh is 2×2 shifted for structures and 3×3 for energies, which are extrapolated from a Gaussian smearing of 0.2 eV. Each energy had a search for lower electronic states. rev-vdW-DF2's also tested for a magnet, and the other methods have spin only where it found one. Free molecules and solids were relaxed in rev-vdW-DF2 too, in cells and meshes of their own, and each method has one cutoff for them and the slab. Atoms count as bonded within 1.22 times the sum of their covalent radii plus 0.1 Å, and hollows of different stacking aren't told apart. Wavenumbers are with the slab held still, so by the reduced mass the stretch of a bond to one of its atoms is too low, by up to about half where that atom is much the lighter.", "search": "The learned potential PET-MAD relaxed 40 starts, which were made by docking it at random sites. It then tried 16 changes to the lowest. Another learned potential relaxed 96 more starts. DFT relaxed 2 of the proposed structures.", "known_errors": ["Against 9 binding energies of H, O and small molecules on Ru, Rh and Ir, derived from measurements, the mean absolute error was 0.33 eV (29% of the mean size) in rev-vdW-DF2, 0.49 (43%) in r²SCAN+rVV10, 0.33 (29%) in optB88-vdW and 0.29 (25%) in RPBE. In rev-vdW-DF2, all of them were too strong. RPBE's error is mostly that of NH₃ and two alkanes, which it binds too weakly or not at all. In rev-vdW-DF2, 7 differences between them of over 0.2 eV (0.61 on average) were 25% off, and 100% had the right sign. So rev-vdW-DF2 missed our pass mark (0.2 eV and 25%, with differences under 50% off and 85% right in sign). Trends between faces are barely tested. No measured case had a halogen, a precursor or a large ligand, or was on Mo or a compound.", "A random 75 early fragments were searched again, about three times as hard and from another seed. In rev-vdW-DF2 that found a state over 0.1 eV lower (3% of a mean formation energy) in 6 of them, by at most 0.8 eV. The larger ones among them had had about 50 to 65 starts on PET-MAD, where later ones have 112."], "formation_energy_eV": {"reaction": "CH4(g) + NH3(g) → CNH* + 3 H2(g)", "rev-vdW-DF2": 1.59, "r²SCAN+rVV10": 1.83, "optB88-vdW": 1.56, "RPBE": 2.27, "range": "0.71 eV, 39% of their mean size (0.27 eV without RPBE)", "signs": "agree"}, "in_rev-vdW-DF2": {"bonded": "C to 1 Mo and 2 Si; N to 1 Mo", "bonds_to_the_slab_Å": {"C1–Si(s)": [1.9, 1.9], "C1–Mo(s)": [2.25], "N2–Mo(s)": [2.22]}, "own_bonds_Å": {"C1–N2": 1.35, "N2–H3": 1.03}, "bader_charge_e": -1.71, "bader_charges_e": {"C1": -0.99, "N2": -1.07, "H3": 0.35}, "work_function_eV": {"clean": 4.45, "with_it": 4.54}, "d_band_centre_of_the_bonded_atoms_when_clean_eV": -0.11, "largest_move_of_a_slab_atom_Å": 0.17, "wavenumbers_cm-1": "206 245 402 521 552 690 1088 1241 3300", "poses_and_their_eV_above_it_on_the_structures_mesh": [["C to 1 Mo and 2 Si; N to 1 Mo", 0.0], ["C to 1 Mo", 0.14]], "structure_Å": "C1 0.00 0.00 1.19; N2 -0.16 -1.04 2.03; H3 -1.04 -1.04 2.56; Si(s) 1.47 0.26 0.02; Si(s) -1.24 0.84 0.02; Mo(s) -0.34 -1.85 -0.03"}, "run_times": ["a search for a fragment's poses with the learned potential PET-MAD (87 atoms): 176 s on 16 vCPUs (Intel Xeon).", "relaxations with a learned potential, and not DFT (87 atoms): 6 s on one shared H100.", "rev-vdW-DF2 relaxation of a slab, 3 runs (84 to 87 atoms): 23 to 152 s each on 16 vCPUs (AMD EPYC).", "rev-vdW-DF2 single point on a slab, with a search for lower electronic states, 3 runs (84 to 87 atoms): 23 to 923 s each on 16 vCPUs (AMD EPYC, Intel Xeon).", "r²SCAN+rVV10 single point on a slab, with a search for lower electronic states, 2 runs (84 to 87 atoms): 89 to 290 s each on 16 vCPUs (AMD EPYC, Intel Xeon).", "optB88-vdW single point on a slab, with a search for lower electronic states, 2 runs (84 to 87 atoms): 34 to 73 s each on 16 vCPUs (AMD EPYC).", "RPBE single point on a slab, with a search for lower electronic states, 2 runs (84 to 87 atoms): 37 to 47 s each on 16 vCPUs (AMD EPYC, Intel Xeon).", "rev-vdW-DF2 force constants of an adsorbate by finite differences in the DFT code (87 atoms): 806 s on 16 vCPUs (Intel Xeon)."]}